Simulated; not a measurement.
{"formula": "YScW2N6", "space_group": "C2/c", "property": "electronic permittivity and Born charges", "method": {"name": "HSE06 perturbation theory, with the ions held, on the structure from r²SCAN", "program": "dft", "known_error": "In our tests of HSE06 on 19 crystals without moments, the electronic permittivity was typically 2% from the measured one, and at worst 35% too low."}, "notes": ["The indices and the reflectance, at normal incidence, hold well below the gap and above the vibrations, and the polarisability is by Clausius and Mossotti's relation. A single permittivity is a mean over directions, and the single index and the reflectance follow from the mean electronic permittivity. The principal indices are listed lowest first, and the birefringence is their spread.", "Tensors have x along a and y in the plane of a and b, and a Born tensor is that of the atom at its site's listed position, with a row for each direction of the field. An element's sites are numbered in the structure's order.", "The structure's stability wasn't tested in HSE06.", "The values leave out spin–orbit coupling.", "The remaining notes are on the crystal's structure and ground state.", "The gap in r²SCAN is typically 20 to 30% too narrow, by our tests."], "structure": {"cell": {"a": 11.277, "b": 9.448, "c": 6.204, "beta": 114.81}, "sites": [["Y", "4e", 0, 0.0959, 0.25], ["Sc", "4e", 0, 0.7289, 0.25], ["W", "8f", 0.2064, 0.4146, 0.187], ["N", "8f", 0.1131, 0.1084, 0.6708], ["N", "8f", 0.1223, 0.2504, 0.1483], ["N", "8f", 0.145, 0.462, 0.8657]], "relaxed_in": "r²SCAN", "starting_structure": "a calculated one from the Alexandria database"}, "values": {"electronic_permittivity": 6.18, "refractive_index": 2.49, "principal_refractive_indices": [2.396, 2.509, 2.549], "birefringence": 0.152, "reflectance_below_the_gap": 0.182, "electronic_polarisability_Å3_per_formula_unit": 22.7, "electronic_permittivity_tensor": [[6.31, 0, 0.06], [0, 5.74, 0], [0.06, 0, 6.48]], "born_charges_e": [{"site": "Y", "mean": 4.57, "tensor": [[4.74, 0, 0.03], [0, 4.63, 0], [-0.17, 0, 4.35]]}, {"site": "Sc", "mean": 3.77, "tensor": [[4.17, 0, 1.08], [0, 3.77, 0], [0.84, 0, 3.36]]}, {"site": "W", "mean": 4.86, "tensor": [[5.04, 0.11, -0.34], [-0.4, 3.75, 0.36], [-0.33, 1.64, 5.78]]}, {"site": "N1", "mean": -3.23, "tensor": [[-4.73, 0.64, -1.29], [0.75, -2.28, 0.22], [-1.31, -0.01, -2.67]]}, {"site": "N2", "mean": -2.74, "tensor": [[-2.68, -2.2, -0.29], [-1.69, -3.44, -0.29], [-0.25, -0.56, -2.1]]}, {"site": "N3", "mean": -3.05, "tensor": [[-2.08, -1.61, 1.37], [-1.26, -2.22, 1.67], [1.57, 1.93, -4.87]]}]}, "ground_state": {"method": "r²SCAN", "program": "dft", "energy_above_hull_meV_per_atom": 35, "magnetic_order": "none"}, "run_times": {"this_property": ["HSE06 single point (20 atoms, 18 k-points): 15 s on 16 vCPUs (Intel Xeon).", "HSE06 DFPT permittivity and Born charges with their ground state (20 atoms, 18 k-points, further k-points of its own for the field's response): 2.4 min on 16 vCPUs (Intel Xeon).", "Together these used 43 vCPU-minutes."]}}